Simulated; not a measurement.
{"formula": "Mg4Rh2Ag3", "space_group": "P-3m1", "property": "optical response and colour of a metal", "method": {"name": "r²SCAN", "program": "dft", "known_error": "In our tests on 21 metals, its reflectance near 633 nm missed the measured one by 4 percentage points in the median, but by 19 to 28 in copper, TiN and AuAl₂, and in an earlier test by 38 in VN."}, "notes": ["The spectrum is that of independent particles, without local fields or spin–orbit coupling. The free electrons' damping isn't calculated, but taken as 0.1 eV. The transitions between bands are smeared by 0.1 eV, and their lifetimes, which would smooth peaks and dips, are left out.", "A reflectance is a flat surface's at normal incidence, and the colour is that of its mirror reflection in daylight. They and ε are means over polarisations. The film is free-standing and has that mean ε, and the sunlight is AM1.5G. The sphere is far smaller than the wavelength, and a value for a range is a mean over photon energy.", "r²SCAN puts the filled d bands of Ag too high, so any transitions from them begin too low, in a true metal by some tenths of an eV.", "The lowest plasmon is taken as the first energy at which ε₁ rises through zero with an ε₂ under 2, or under 5 if that zero is sharp. The strongest peak of energy loss can lie far higher. Over 8 eV ε₁ often grazes zero, so the plasmon can be many eV wide, and another zero could have counted. Its energy hasn't been tested against measurement."], "values": {"unscreened_plasma_energy_of_free_electrons_eV": 5.35, "least_unscreened_plasma_energy_over_polarisations_eV": 4.61, "polarisation_of_plasmon_and_onset": "across c", "lowest_plasmon_eV": 10.68, "interband_onset_eV": null, "reflectance_percent": {"450 nm": 51, "550 nm": 57, "633 nm": 67, "650 nm": 68}, "permittivity_at_633_nm": {"ε1": -10, "ε2": 11}, "interband_ε2": {"0.5 eV": 91, "0.75 eV": 49, "1 eV": 34, "1.25 eV": 28, "1.5 eV": 19, "2 eV": 10, "3 eV": 8.8, "5 eV": 3.4}, "plasmonic_quality_−ε1/ε2_at_633_nm": 0.9, "colour_CIELAB": {"L*": 81, "a*": 4, "b*": 7, "C*": 8}, "sunlight_absorbed_by_an_opaque_piece_percent": 32, "daylight_through_a_10_nm_film_percent": 37, "width_of_hyperbolic_range_eV": 0.0, "absorption_of_a_small_sphere_in_water_um2_per_um3": {"400 to 700 nm": 25, "700 to 1350 nm": 4.2}, "mean_interband_ε2_from_800_to_2500_nm": 40}, "structure": {"cell": {"a": 4.464, "c": 8.491}, "sites": [["Mg", "2c", 0, 0, 0.321], ["Mg", "2d", "1/3", "2/3", 0.1125], ["Rh", "2d", "1/3", "2/3", 0.7862], ["Ag", "1a", 0, 0, 0], ["Ag", "2d", "1/3", "2/3", 0.4401]], "relaxed_in": "r²SCAN", "starting_structure": "a calculated one from the Alexandria database"}, "ground_state": {"method": "r²SCAN", "program": "dft", "energy_above_hull_meV_per_atom": 57, "magnetic_order": "none"}, "notes_on_the_results": {"notes": ["The free electrons' plasma energy is 5.35 eV (5.7 across c and 4.6 along c). The plasmon is given for light polarised across c, where the crystal conducts best. That polarisation's ε₁ first rises through zero at 7.83 eV, but with an ε₂ of 2.6 that is too damped to count as a plasmon. With such a loss a zero counts only if its width is under a fifth of its energy, and this one's width is 7.79 eV. The lowest zero that is sharp, or has little loss, is the plasmon at 10.68 eV.", "Up to 8 eV, the mean ε₂ of the transitions between bands has a local peak of 93 at 0.4 eV. For light polarised across c, the ε₂ of the transitions between bands is already over 1 at 0.3 eV, the lowest energy that is looked at, so no onset is given. A clear window, in which it stays under 1 just above the plasmon, is looked for only where the plasmon lies under 5 eV.", "At 633 nm, depending on the polarisation, it reflects 68% across c and 65% along c, a contrast of 3 points.", "Between 0.5 and 5 eV, a small sphere of it in water absorbs with its most prominent peak at 4.69 eV, where its cross-section for each volume is 112 μm² per μm³ and ε is −1.8 + 3.3i. The sphere's plasmon needs ε₁ near −3.5 and a small ε₂.", "From 5.46 eV to 5.88 eV, ε₁ is negative for one polarisation and positive for another, and that is the widest of several such stretches. But to count as hyperbolic it has to be larger in size than ε₂ in both, and no such range is 0.05 eV wide. Within that stretch it comes nearest at 5.76 eV, where ε is −0.22 + 3.7i across c and 0.24 + 3.9i along c."]}, "run_times": {"this_property": ["r²SCAN single point with independent-particle optics (9 atoms, 450 k-points, 122 bands, k·p interpolation between the k-points): 83 s on 4 vCPUs (AMD EPYC)."]}}